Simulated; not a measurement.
{"formula": "Mg2HfZr2", "space_group": "I4/mmm", "property": "relaxed structure and formation energy", "method": {"name": "r²SCAN", "program": "dft", "known_error": "On alloys and other crystals with few anions or none in our tests, it missed measured formation enthalpies by 0.05 eV per atom and volumes by 1.5% on average. Its competing phases and elements may have used one too. Put on one zero, their energies agreed within 0.13 meV per atom in nine of ten, but about one magnetic run in fifty ended in another state."}, "notes": ["A learned potential took the relaxation's first steps, and DFT finished it. No distortion of lower symmetry was looked for, except any that an order of spins or orbitals brings, so the crystal may be unstable against one.", "The values with spin–orbit coupling rest on a further run, with no atom moved. All the others leave it out.", "The hull is built from a list of measured and predicted phases of these elements, in the same method. Most of those were relaxed by a learned potential and then loosely by DFT, which in a few left the potential's cell as it was.", "In our tests the cohesive energies of 22 transition metals missed by 0.4 eV per atom on average, and a compound carries its elements' errors in proportion.", "The states at the Fermi level are averaged over about 0.1 eV.", "The formation energy is relative to hcp Mg, hcp Hf and ω-Zr (lower in r²SCAN than its usual form).", "Our list of phases has no other structure of this formula, so none was compared."], "structure": {"cell": {"a": 3.174, "c": 22.532}, "sites": [["Mg", "4e", 0, 0, 0.2014], ["Hf", "2a", 0, 0, 0], ["Zr", "4e", 0, 0, 0.402]], "relaxed_in": "r²SCAN", "before_relaxation": {"source": "a calculated one from the Alexandria database", "space_group": "I4/mmm", "cell": {"a": 3.17, "c": 22.616}, "sites": [["Mg", "4e", 0, 0, 0.2011], ["Hf", "2a", 0, 0, 0], ["Zr", "4e", 0, 0, 0.4023]]}}, "values": {"formation_energy_eV_per_atom": -0.023, "energy_above_hull_meV_per_atom": 0, "cohesive_energy_eV_per_atom": 4.26, "band_gap_eV": 0.0, "states_at_fermi_level_per_eV_per_atom": 0.69, "unenhanced_sommerfeld_coefficient_mJ_per_K2_per_mol_of_atoms": 1.64, "density_g_per_cm3": 5.99, "volume_Å3_per_atom": 22.69, "magnetic_order": "none", "formation_energy_with_spin_orbit_eV_per_atom": -0.025, "band_gap_with_spin_orbit_eV": 0.0, "states_at_fermi_level_with_spin_orbit_per_eV_per_atom": 0.7, "dimensions_of_bonding": 3, "is_polar": false, "nearest_neighbours_Å": {"Mg–Mg": 3.14, "Hf–Zr": 3.15}, "neighbours": {"Mg": "8 Mg (4 at 3.14 and 4 at 3.17 Å) and 4 Zr at 3.23 Å [cuboctahedron]", "Hf": "8 Zr at 3.15 Å and 4 Hf at 3.17 Å [cuboctahedron]", "Zr": "4 Hf at 3.15 Å, 4 Zr at 3.17 Å and 4 Mg at 3.23 Å [cuboctahedron]"}, "lowest_mixture_of_other_formulas": [{"formula": "MgZr", "space_group": "P4/nmm", "share_of_atoms": 0.533, "formation_energy_eV_per_atom": -0.023, "structure_is_from": "OQMD"}, {"formula": "MgHf", "space_group": "P4/nmm", "share_of_atoms": 0.267, "formation_energy_eV_per_atom": -0.007, "structure_is_from": "Alexandria"}, {"formula": "HfZr2", "space_group": "P6/mmm", "share_of_atoms": 0.2, "formation_energy_eV_per_atom": -0.03, "structure_is_from": "OQMD"}], "energy_above_that_mixture_meV_per_atom": -3}, "notes_on_the_results": {"notes": ["The relaxed crystal is itself among the listed phases, one from Alexandria.", "No lower state came from starting with parallel or opposed spins."]}, "run_times": {"relaxation_and_ground_state": ["The learned potential PET-MAD, first guess at the structure, which DFT may not use (5 atoms): 17 s on 4 vCPUs (AMD EPYC).", "r²SCAN single point, 11 runs: from 6 s (5 atoms, 288 k-points, light settings) to 25 s (10 atoms, 144 k-points, spin-polarised, light settings) on 4 vCPUs (AMD EPYC), summing to 2.5 min.", "r²SCAN single point (10 atoms, 196 k-points, spin-polarised, light settings): 12 s on 16 vCPUs (AMD EPYC).", "r²SCAN relaxation (5 atoms, 324 k-points, 4 steps): 14 s on 4 vCPUs (AMD EPYC).", "r²SCAN single point with band energies (5 atoms, 400 k-points, bands at 198 k-points): 18 s on 4 vCPUs (AMD EPYC).", "r²SCAN single point with density of states (5 atoms, 243 k-points, 1,944-point k-mesh for the density of states): 15 s on 4 vCPUs (AMD EPYC).", "r²SCAN+SOC single point with density of states (5 atoms, 243 k-points, 1,944-point k-mesh for the density of states): 13 s on 16 vCPUs (AMD EPYC).", "Together these used 21 vCPU-minutes."]}}